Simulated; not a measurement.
{"material": "amorphous Dy₀.₇Si₀.₃O₁.₆₅ on 4H-SiC", "family": "amorphous insulators on GaN and silicon carbide", "design": {"channel": "4H-SiC", "host": "Dy", "guest": "Si", "share": 0.3, "nitrogen": 0}, "what": "one cell of amorphous Dy₀.₇Si₀.₃O₁.₆₅", "formula": "Dy28O66Si12", "method": "Quenched from the melt with the learned potential PET-MAD, which also gave the vibrations, and relaxed with its cell in r²SCAN (our DFT code). The gap with vibrations is from one snapshot, so its difference from the gap at rest is noisy. A gap is at Γ. It passes over one filled level for every 20 anions, and up to as many empty ones that are spread over fewer than ten atoms. The optical permittivity is from r²SCAN in VASP.", "check_against_measurements": {"summary": "Barriers for holes were compared with 18 photoemission values from three groups, mostly of simple oxides on GaN. A change of insulator within one group's values was 0.63 eV off, against 1.03 eV for predicting no change, but among the metal oxides alone it was hardly better than predicting no change. Barriers for electrons failed the same check (1.6 eV off, no better than no change), and oxynitrides, the interface's own dipole and the other properties are unchecked.", "properties": {"barrier for holes": {"bar": "missed, with an error in a change of 0.63 eV, where 0.5 was allowed and predicting no change gives 1.03", "least_change_taken_as_resolved": "0.65 eV"}}, "failed": {"barrier for electrons": "an error in a change of 1.63 eV, against a bar of 0.50 and 1.60 for predicting no change"}}, "known_limit": "Against 12 measured cases on GaN and SiC, ten of this method's conduction edges were within about 0.8 eV, as often high as low. MgO's was about 3 eV too low, and that of an oxide of Al and Ti 1.5 eV too high. So a change in the barrier for electrons between insulators was no better than predicting none. Where our DFT code holds a lanthanide's 4f shell in the core, it uses pslibrary's PAW files with an added f projector. That projector was set by agreement with VASP, so a repeat in VASP isn't wholly independent.", "caveats": ["The learned potential treated Dy as Y. DFT has Dy with its 4f shell in the core, so the edges leave out any 4f levels.", "By our own rule, a cell is partly crystallised if its cations' strongest Bragg peak is over half a perfect crystal's. Glassy ones have 0.15 to 0.4 of it, and some lie between.", "The hybrid's gaps of these glasses can miss those of real films by about 2 eV either way. Silica's is 9.9 eV against a measured 8.9 (Afanas'ev and Stesmans, 2000), and MgO's barriers on GaN are 2.3 eV for holes and 0.1 for electrons, against a measured 1.2 and 2.8 (Supardan and colleagues, 2019)."], "quench_ps": 14.1, "partly_crystallised": false, "density_g_cm3": 6.525, "optical_permittivity_zz": 3.284, "gap_ev": {"r2scan": 4.465, "hse06": 5.492, "dielectric_dependent_pbe0": 6.729, "dielectric_dependent_pbe0_with_vibrations": 6.646}, "cations": {"Dy": {"anions_around": 6.321, "median_bond_angstrom": 2.29}, "Si": {"anions_around": 4.0, "median_bond_angstrom": 1.632}}, "largest_force_left_ev_angstrom": 0.031, "structure_from_learned_potential": {"lattice_angstrom": [[11.543, 0.0, 0.0], [0.0, 11.543, 0.0], [0.0, 0.0, 11.543]], "sites_fractional": [["O", 0.126, 0.8225, 0.7724], ["O", 0.1222, 0.0129, 0.5275], ["O", 0.3968, 0.6214, 0.2769], ["O", 0.9947, 0.9906, 0.8999], ["O", 0.754, 0.3367, 0.7004], ["O", 0.4838, 0.4284, 0.1926], ["Dy", 0.864, 0.3333, 0.0827], ["Dy", 0.4984, 0.8116, 0.2073], ["Dy", 0.7765, 0.9221, 0.2146], ["Dy", 0.3745, 0.3793, 0.706], ["Dy", 0.2601, 0.9052, 0.4482], ["Dy", 0.2063, 0.6481, 0.2182], ["Dy", 0.393, 0.1473, 0.9277], ["O", 0.6339, 0.0135, 0.6175], ["O", 0.7827, 0.5163, 0.5089], ["O", 0.1863, 0.5272, 0.3656], ["Dy", 0.1614, 0.5664, 0.5682], ["O", 0.9562, 0.2295, 0.3822], ["O", 0.0444, 0.6755, 0.0929], ["Dy", 0.042, 0.4018, 0.3315], ["O", 0.5355, 0.4994, 0.4011], ["O", 0.258, 0.2888, 0.063], ["Si", 0.1536, 0.3841, 0.0498], ["Dy", 0.6351, 0.4006, 0.5431], ["O", 0.4812, 0.3144, 0.8753], ["O", 0.7375, 0.2523, 0.4723], ["O", 0.6493, 0.7469, 0.8336], ["O", 0.3422, 0.5023, 0.5517], ["O", 0.6347, 0.8236, 0.0702], ["Si", 0.1474, 0.3131, 0.7947], ["Si", 0.8186, 0.1993, 0.3701], ["Dy", 0.8136, 0.6573, 0.3856], ["O", 0.3197, 0.8113, 0.1472], ["Dy", 0.4885, 0.6401, 0.7879], ["O", 0.3538, 0.5229, 0.8361], ["O", 0.7895, 0.0646, 0.8302], ["O", 0.0106, 0.6295, 0.6796], ["O", 0.2897, 0.2506, 0.5391], ["Dy", 0.0298, 0.8074, 0.9428], ["O", 0.683, 0.3373, 0.0351], ["O", 0.7767, 0.5504, 0.8275], ["O", 0.9459, 0.8746, 0.6536], ["Si", 0.7745, 0.688, 0.8013], ["Dy", 0.0642, 0.013, 0.7173], ["O", 0.2367, 0.8358, 0.948], ["Si", 0.8825, 0.0695, 0.9383], ["O", 0.9678, 0.9464, 0.2791], ["Dy", 0.2958, 0.167, 0.2104], ["O", 0.8543, 0.5332, 0.074], ["O", 0.4377, 0.8351, 0.3856], ["Dy", 0.5999, 0.9286, 0.4518], ["O", 0.5513, 0.4859, 0.6942], ["O", 0.0989, 0.3697, 0.9179], ["Si", 0.4111, 0.1842, 0.5031], ["O", 0.8533, 0.7548, 0.8986], ["O", 0.7579, 0.8348, 0.4013], ["O", 0.2744, 0.9918, 0.7685], ["O", 0.3717, 0.7908, 0.7739], ["O", 0.5274, 0.7868, 0.5983], ["O", 0.5978, 0.9594, 0.2621], ["Dy", 0.3994, 0.4445, 0.9957], ["O", 0.2246, 0.5052, 0.0786], ["O", 0.7918, 0.0606, 0.3707], ["O", 0.0271, 0.4139, 0.5253], ["O", 0.1742, 0.4187, 0.7057], ["O", 0.4605, 0.1808, 0.1049], ["Dy", 0.7581, 0.1465, 0.6541], ["Dy", 0.6979, 0.6478, 0.0395], ["Dy", 0.6729, 0.9264, 0.9151], ["Si", 0.5144, 0.5431, 0.268], ["O", 0.2708, 0.2497, 0.8174], ["O", 0.9241, 0.0996, 0.5901], ["Dy", 0.4271, 0.674, 0.4909], ["Si", 0.2559, 0.8577, 0.8083], ["O", 0.5562, 0.5532, 0.9566], ["Dy", 0.4684, 0.9482, 0.6916], ["O", 0.0457, 0.3723, 0.1383], ["Dy", 0.0886, 0.2127, 0.5265], ["O", 0.7811, 0.2577, 0.2441], ["O", 0.517, 0.0133, 0.8632], ["O", 0.9149, 0.1974, 0.9749], ["Dy", 0.9252, 0.9484, 0.4701], ["Si", 0.9395, 0.7386, 0.6256], ["O", 0.1947, 0.2867, 0.3286], ["Dy", 0.8921, 0.4684, 0.6509], ["O", 0.8056, 0.7046, 0.6656], ["O", 0.0655, 0.2189, 0.7275], ["O", 0.8351, 0.7287, 0.182], ["O", 0.6154, 0.6294, 0.223], ["O", 0.1448, 0.8053, 0.3163], ["O", 0.8112, 0.9971, 0.0395], ["O", 0.1983, 0.0161, 0.286], ["Si", 0.0998, 0.9209, 0.2499], ["O", 0.4066, 0.0432, 0.521], ["O", 0.9526, 0.5667, 0.2783], ["O", 0.2577, 0.7355, 0.5321], ["Dy", 0.592, 0.2666, 0.1849], ["Dy", 0.6497, 0.3991, 0.8536], ["Dy", 0.3308, 0.3996, 0.3934], ["O", 0.9551, 0.7322, 0.4861], ["O", 0.503, 0.2568, 0.5835], ["O", 0.2984, 0.0318, 0.0575], ["Si", 0.9281, 0.6246, 0.1519], ["O", 0.4324, 0.2189, 0.3634], ["O", 0.1131, 0.9048, 0.1081], ["Si", 0.252, 0.9041, 0.0691]]}, "structure_after_r2scan": {"lattice_angstrom": [[11.723, 0.018, 0.123], [0.018, 11.093, 0.107], [0.123, 0.107, 11.633]], "sites_fractional": [["O", 0.1323, 0.8177, 0.7863], ["O", 0.1386, 0.0231, 0.5326], ["O", 0.3863, 0.5893, 0.3083], ["O", 0.0011, 0.9934, 0.9055], ["O", 0.7495, 0.333, 0.6956], ["O", 0.5006, 0.4114, 0.2286], ["Dy", 0.8517, 0.3274, 0.0894], ["Dy", 0.5107, 0.847, 0.2072], ["Dy", 0.7763, 0.9314, 0.2104], ["Dy", 0.3818, 0.383, 0.7052], ["Dy", 0.2636, 0.9087, 0.4429], ["Dy", 0.2074, 0.6343, 0.218], ["Dy", 0.3852, 0.1378, 0.9265], ["O", 0.6366, 0.0169, 0.6199], ["O", 0.7875, 0.5266, 0.5223], ["O", 0.171, 0.5242, 0.3692], ["Dy", 0.164, 0.5681, 0.5618], ["O", 0.9546, 0.206, 0.3827], ["O", 0.04, 0.6602, 0.106], ["Dy", 0.0297, 0.3946, 0.334], ["O", 0.5866, 0.5481, 0.3962], ["O", 0.1995, 0.2347, 0.0643], ["Si", 0.1432, 0.3674, 0.0545], ["Dy", 0.6399, 0.4083, 0.5442], ["O", 0.4903, 0.3, 0.8627], ["O", 0.7424, 0.2532, 0.4732], ["O", 0.6578, 0.7443, 0.8532], ["O", 0.3497, 0.5018, 0.5421], ["O", 0.648, 0.8474, 0.0748], ["Si", 0.1539, 0.3249, 0.801], ["Si", 0.8163, 0.1883, 0.3735], ["Dy", 0.7725, 0.6545, 0.3769], ["O", 0.3327, 0.7775, 0.1547], ["Dy", 0.4977, 0.6369, 0.7981], ["O", 0.3657, 0.5165, 0.8474], ["O", 0.8036, 0.0681, 0.8253], ["O", 0.9936, 0.6375, 0.6296], ["O", 0.2912, 0.2539, 0.5443], ["Dy", 0.0358, 0.8032, 0.9523], ["O", 0.6763, 0.308, 0.0363], ["O", 0.7893, 0.5469, 0.8143], ["O", 0.9715, 0.8811, 0.6339], ["Si", 0.7835, 0.692, 0.8079], ["Dy", 0.0743, 0.0142, 0.7221], ["O", 0.2571, 0.8181, 0.9528], ["Si", 0.8904, 0.0802, 0.9346], ["O", 0.9671, 0.9453, 0.2616], ["Dy", 0.2828, 0.1653, 0.2117], ["O", 0.8403, 0.5305, 0.0748], ["O", 0.4346, 0.8513, 0.379], ["Dy", 0.5951, 0.9489, 0.4487], ["O", 0.5526, 0.4909, 0.6924], ["O", 0.1042, 0.3869, 0.9196], ["Si", 0.4083, 0.1864, 0.5014], ["O", 0.8638, 0.7532, 0.9037], ["O", 0.6694, 0.8151, 0.335], ["O", 0.2788, 0.9948, 0.7864], ["O", 0.3732, 0.7847, 0.7629], ["O", 0.5339, 0.7997, 0.5895], ["O", 0.5936, 0.0285, 0.2436], ["Dy", 0.4174, 0.4231, 0.0024], ["O", 0.2402, 0.4674, 0.0959], ["O", 0.7888, 0.0419, 0.3907], ["O", 0.0271, 0.4076, 0.5263], ["O", 0.1803, 0.4323, 0.7065], ["O", 0.4297, 0.2282, 0.0893], ["Dy", 0.7682, 0.1432, 0.6498], ["Dy", 0.6927, 0.6563, 0.0411], ["Dy", 0.6806, 0.9388, 0.9124], ["Si", 0.5166, 0.5461, 0.2743], ["O", 0.2762, 0.2624, 0.8275], ["O", 0.9406, 0.1116, 0.5981], ["Dy", 0.4343, 0.6797, 0.4906], ["Si", 0.2629, 0.851, 0.8145], ["O", 0.5684, 0.5374, 0.9544], ["Dy", 0.4736, 0.9515, 0.6926], ["O", 0.0321, 0.3808, 0.14], ["Dy", 0.0999, 0.2239, 0.5357], ["O", 0.7767, 0.238, 0.2471], ["O", 0.52, 0.0116, 0.8657], ["O", 0.9183, 0.217, 0.9592], ["Dy", 0.9603, 0.976, 0.4622], ["Si", 0.9164, 0.755, 0.6024], ["O", 0.1864, 0.2825, 0.3357], ["Dy", 0.8942, 0.4627, 0.6515], ["O", 0.7985, 0.7419, 0.6782], ["O", 0.079, 0.2241, 0.7356], ["O", 0.8297, 0.7305, 0.179], ["O", 0.5731, 0.6431, 0.1868], ["O", 0.1375, 0.7949, 0.3206], ["O", 0.8148, 0.0141, 0.0378], ["O", 0.1876, 0.0125, 0.2873], ["Si", 0.0985, 0.9113, 0.2447], ["O", 0.4102, 0.0412, 0.5275], ["O", 0.9172, 0.5509, 0.2849], ["O", 0.2617, 0.7384, 0.5302], ["Dy", 0.5825, 0.2258, 0.1902], ["Dy", 0.6566, 0.3843, 0.8576], ["Dy", 0.3262, 0.4015, 0.3837], ["O", 0.8842, 0.7783, 0.468], ["O", 0.5028, 0.2643, 0.5685], ["O", 0.3418, 0.0027, 0.0808], ["Si", 0.9165, 0.6159, 0.1576], ["O", 0.4196, 0.2099, 0.3601], ["O", 0.1345, 0.8916, 0.1078], ["Si", 0.274, 0.8792, 0.076]]}, "run_times": ["r²SCAN and HSE06 on the channel's crystal in our DFT code (8 atoms): 8 s on 16 vCPUs (Intel Xeon).", "melt, quench and vibrations of the glass with PET-MAD, 6 runs (106 atoms): 1,782 to 1,989 s each on 4 vCPUs (AMD EPYC).", "r²SCAN relaxation of the glass in our DFT code, 6 runs (106 atoms): 130 to 614 s each on 16 vCPUs (AMD EPYC, Intel Xeon).", "levels of the glass in our DFT code, once with HSE06 and twice with dielectric-dependent PBE0, 6 runs (106 atoms): 234 to 644 s each on 16 vCPUs (AMD EPYC, Intel Xeon).", "melt and quench of the insulator on the channel with PET-MAD, 10 runs (278 atoms): 662 to 10,137 s each on 16 vCPUs (AMD EPYC, Intel Xeon).", "r²SCAN relaxation of the stack in our DFT code, 10 runs (374 atoms): 207 to 445 s each on 16 vCPUs (AMD EPYC, Intel Xeon)."]}